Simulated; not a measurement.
{"formula": "V4GaAl", "space_group": "Cmmm", "property": "magnetocrystalline anisotropy and orbital moments", "method": {"name": "r²SCAN with spin–orbit coupling, in the projected form, by second variation, summed by tetrahedra, without the spins' canting", "program": "dft", "known_error": "On 20 ferromagnetic metals in our tests, given their measured structures and orders, it had the measured easy direction for 16 and the anisotropy constant within a factor of two for 10, but another order can reverse its sign. r²SCAN has no unique form for spins that can tilt. On 60 random magnets with small cells, in the DFT code but with smearing, older PAW data and coarser k-meshes, the spin–orbit part in its multicollinear form, which we trust less, differed from the projected form's by a median of 21%, and had the other sign for 6."}, "notes": ["In the calculated order, spins are opposed in all of the V2–V2 pairs at 2.52 Å and in half of the V1–V2 pairs at 2.53 Å. An element's sites are numbered as they come in the structure. The real crystal's pattern can be another.", "The anisotropy is for 0 K, and includes the dipolar energy. We haven't tested the orbital moments against measurements."], "caution": "The crystal's structure or ground state is in some doubt; see the notes after the results.", "values": {"anisotropy_constant_MJ_per_m3": 0.018, "anisotropy_energy_meV_per_magnetic_atom": 0.0023, "easy_axis": "a", "hard_axis": "c", "direction_is_clear_of_the_k_point_error": true, "orbital_moments_μB": {"spins along a": {"V1": -0.013, "V2": -0.014}, "spins along b": {"V1": -0.012, "V2": -0.013}}}, "structure": {"cell": {"a": 4.421, "b": 8.585, "c": 4.437}, "sites": [["V", "4i", 0, 0.3222, 0], ["V", "4j", 0, 0.1798, 0.5], ["Ga", "2a", 0, 0, 0], ["Al", "2c", 0.5, 0, 0.5]], "relaxed_in": "r²SCAN", "starting_structure": "a calculated one from the Alexandria database"}, "ground_state": {"method": "r²SCAN", "program": "dft", "energy_above_hull_meV_per_atom": null, "magnetic_order": "antiferromagnetic", "kind_of_order_is_decided_in_this_method": false}, "notes_on_the_results": {"notes": ["Spin–orbit coupling is added to the collinear state by second variation. In r²SCAN the spin moments within atomic spheres are V1 ±0.89, V2 ±0.96 μB.", "The easiest direction is a. Spins along b cost 0.0023 meV per magnetic atom more, and along c, the hardest, 0.0095. The barrier between the first two is K = 0.0177 MJ/m³, to within about 0.0056 from the k-points and how they are summed.", "In meV per magnetic atom, the energy along b less that along a is made of +0.0041 from spin–orbit coupling in second variation with smearing, +0.0015 from removing the smearing and −0.0032 from the dipolar fields between the atoms (without a sample's shape). Half the change in each element's spin–orbit energy is V +0.0038, Ga +0.0003, Al +0.0002. That splits what two elements cause together equally between them, and would add up to the first part if second order were exact.", "Orbital moments are means over a site's atoms, projected on orthogonalised (Löwdin) atomic orbitals, in second variation, and positive where parallel to the atom's spin.", "The dipolar part is summed over the spin density of the run without spin–orbit coupling. It leaves out each atom's field on itself, taking an atom to be all the points that lie nearest to it. With touching spheres as the atoms, it would be −0.0036 meV per magnetic atom, in place of −0.0032.", "In its projected form, r²SCAN sees the spin density only along the direction that is being tested, so a tilt of the spins away from that direction has no exchange field. Symmetry lets the spins cant when they lie along some of these directions. The projected form leaves out the energy of that canting, which can exceed the whole anisotropy, and reverse its sign.", "The finest k-mesh has 2,592 points. The directions' energies are summed on it by tetrahedra, which have no smearing but converge more slowly with the k-mesh. The density, the spin and orbital moments and the elements' shares have a Gaussian smearing of 0.1 eV. The PAW data and the cutoff, of 429 eV, are the defaults of the DFT code.", "The remaining notes are on the crystal's structure and ground state.", "DFT often gives a metal weak moments that the real one lacks, so this one's may not be real.", "In its magnetic order, a distortion shifts atoms by up to 0.01 Å, which is averaged out in the structure that is given.", "The energy above the hull isn't given."]}, "run_times": {"this_property": ["r²SCAN single point (12 atoms, 324 k-points, spin-polarised): 24 s on 8 vCPUs (Intel Xeon).", "NumPy and SciPy, dipolar sum over the spin density: 4 s on 8 vCPUs (Intel Xeon).", "r²SCAN single point with force-theorem magnetic anisotropy, continued from the converged state (12 atoms, 324 k-points, 2,592-point k-mesh for the non-self-consistent bands, spin-polarised): 8.0 min on 8 vCPUs (Intel Xeon).", "Together these used 67 vCPU-minutes."]}}